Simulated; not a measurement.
{"fragment": "PO", "formula": "PO", "face": "CsCl-type RuSi(110)", "about": "Part of a survey of atoms and small clusters of C, B, Si and P, some with N or O, which a precursor or co-reactant might leave in the thermal atomic layer deposition of RuSi on itself. The slab was cut from the crystal at rev-vdW-DF2's lattice (a = 2.931 Å), and is 6.3 Å thick, with its lowest 50% of atoms held and Ru and Si outermost. In rev-vdW-DF2 it had the lowest surface energy of 8 endings of 5 low-index faces that aren't polar, each in its smallest cell, at chemical potentials midway between those of the film's equilibria with its two neighbouring solids. In rev-vdW-DF2's tests of this slab with Cl, CO and an adatom, a finer k-mesh than the energies' moved an energy of adsorption by up to 0.03 eV (1.5%), a wider cell (where the site was the same) by 0.02 eV (1.1%), and more held layers by 0.04 eV (2.2%), where the percentages are of those energies' mean size. The film is taken to be this form of the crystal, though it may grow in another, or be amorphous.", "method": "Plane-wave PAW DFT. rev-vdW-DF2 made the structures and vibrations, from starts that learned potentials proposed, and r²SCAN+rVV10, optB88-vdW and RPBE are single points on those structures. optB88-vdW is close kin to rev-vdW-DF2, so their agreement shows little, and RPBE has no dispersion, so it binds large fragments too weakly. A star marks what is adsorbed. Each fragment is alone in its cell on a clean face, where a film that grows is crowded and rough. Energies are electronic, with no zero-point energy unless they say so. The slab is Ru32Si32, with its lowest 32 atoms held, in a cell of 0.97 nm² by 22.5 Å, with a dipole correction. Its k-mesh is 2×2 shifted for structures and 3×3 for energies, which are extrapolated from a Gaussian smearing of 0.2 eV. Each energy had a search for lower electronic states. rev-vdW-DF2's also tested for a magnet, and the other methods have spin only where it found one. Free molecules and solids were relaxed in rev-vdW-DF2 too, in cells and meshes of their own, and each method has one cutoff for them and the slab. Atoms count as bonded within 1.22 times the sum of their covalent radii plus 0.1 Å, and hollows of different stacking aren't told apart. Wavenumbers are with the slab held still, so by the reduced mass the stretch of a bond to one of its atoms is too low, by up to about half where that atom is much the lighter.", "search": "The learned potential PET-MAD relaxed 40 starts, which were made by docking it at random sites. It then tried 16 changes to the lowest. Another learned potential relaxed 48 more starts. DFT relaxed 4 of the proposed structures.", "known_errors": ["Against 9 binding energies of H, O and small molecules on Ru, Rh and Ir, derived from measurements, the mean absolute error was 0.33 eV (29% of the mean size) in rev-vdW-DF2, 0.49 (43%) in r²SCAN+rVV10, 0.33 (29%) in optB88-vdW and 0.29 (25%) in RPBE. In rev-vdW-DF2, all of them were too strong. RPBE's error is mostly that of NH₃ and two alkanes, which it binds too weakly or not at all. In rev-vdW-DF2, 7 differences between them of over 0.2 eV (0.61 on average) were 25% off, and 100% had the right sign. So rev-vdW-DF2 missed our pass mark (0.2 eV and 25%, with differences under 50% off and 85% right in sign). Trends between faces are barely tested. No measured case had a halogen, a precursor or a large ligand, or was on Mo or a compound.", "No measured case had B, Si, P, a bare cluster or a C–C scission, and the error in an energy of formation grows with each atom.", "A random 75 early fragments were searched again, about three times as hard and from another seed. In rev-vdW-DF2 that found a state over 0.1 eV lower (3% of a mean formation energy) in 6 of them, by at most 0.8 eV. The larger ones among them had had about 50 to 65 starts on PET-MAD, where later ones have 112."], "formation_energy_eV": {"reaction": "H2O(g) + PH3(g) → PO* + 2.5 H2(g)", "rev-vdW-DF2": -1.0, "r²SCAN+rVV10": -0.85, "optB88-vdW": -1.12, "RPBE": -0.28, "range": "0.84 eV, 103% of their mean size (0.27 eV without RPBE)", "signs": "agree"}, "in_rev-vdW-DF2": {"bonded": "O to 1 Si; P to 2 Ru and 1 Si", "bonds_to_the_slab_Å": {"O1–Si(s)": [1.71], "P2–Ru(s)": [2.33, 2.36], "P2–Si(s)": [2.5]}, "own_bonds_Å": {"O1–P2": 1.68}, "bader_charge_e": -0.86, "bader_charges_e": {"O1": -1.52, "P2": 0.66}, "work_function_eV": {"clean": 5.14, "with_it": 5.37}, "d_band_centre_of_the_bonded_atoms_when_clean_eV": -1.33, "largest_move_of_a_slab_atom_Å": 0.7, "poses_and_their_eV_above_it_on_the_structures_mesh": [["O to 1 Si; P to 2 Ru and 1 Si", 0.0], ["P to 2 Ru and 2 Si", 0.03], ["O to 1 Si; P to 1 Ru and 2 Si", 0.67]], "structure_Å": "O1 0.00 0.00 2.20; P2 -1.31 0.95 1.79; Si(s) 0.58 -0.16 0.61; Ru(s) -2.43 -0.03 -0.04; Ru(s) -0.60 2.22 -0.04"}, "run_times": ["a search for a fragment's poses with the learned potential PET-MAD (66 atoms): 88 s on 16 vCPUs (AMD EPYC).", "relaxations with a learned potential, and not DFT (66 atoms): 6 s on one shared H100.", "rev-vdW-DF2 relaxation of a slab, 5 runs (64 to 66 atoms): 22 to 183 s each on 16 vCPUs (AMD EPYC, Intel Xeon).", "rev-vdW-DF2 single point on a slab, with a search for lower electronic states, 4 runs (64 to 66 atoms): 13 to 545 s each on 16 vCPUs (AMD EPYC, Intel Xeon).", "r²SCAN+rVV10 single point on a slab, with a search for lower electronic states, 2 runs (64 to 66 atoms): 57 to 149 s each on 16 vCPUs (AMD EPYC, Intel Xeon).", "optB88-vdW single point on a slab, with a search for lower electronic states, 2 runs (64 to 66 atoms): 25 to 98 s each on 16 vCPUs (AMD EPYC, Intel Xeon).", "RPBE single point on a slab, with a search for lower electronic states, 2 runs (64 to 66 atoms): 15 to 55 s each on 16 vCPUs (AMD EPYC, Intel Xeon).", "rev-vdW-DF2 force constants of an adsorbate by finite differences in the DFT code (66 atoms): 116 s on 16 vCPUs (AMD EPYC)."]}